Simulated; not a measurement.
{"formula": "Zr2CuAl4", "space_group": "Cmcm", "property": "optical response and colour of a metal", "method": {"name": "r²SCAN", "program": "dft", "known_error": "In our tests on 21 metals, its reflectance near 633 nm missed the measured one by 4 percentage points in the median, but by 19 to 28 in copper, TiN and AuAl₂, and in an earlier test by 38 in VN."}, "notes": ["The spectrum is that of independent particles, without local fields or spin–orbit coupling. The free electrons' damping isn't calculated, but taken as 0.1 eV. The transitions between bands are smeared by 0.1 eV, and their lifetimes, which would smooth peaks and dips, are left out.", "A reflectance is a flat surface's at normal incidence, and the colour is that of its mirror reflection in daylight. They and ε are means over polarisations. The film is free-standing and has that mean ε, and the sunlight is AM1.5G. The sphere is far smaller than the wavelength, and a value for a range is a mean over photon energy.", "The lowest plasmon is taken as the first energy at which ε₁ rises through zero with an ε₂ under 2, or under 5 if that zero is sharp. The strongest peak of energy loss can lie far higher. Over 8 eV ε₁ often grazes zero, so the plasmon can be many eV wide, and another zero could have counted. Its energy hasn't been tested against measurement."], "structure": {"cell": {"a": 6.76, "b": 17.76, "c": 3.984}, "sites": [["Zr", "4c", 0, 0.0746, 0.25], ["Zr", "4c", 0, 0.644, 0.25], ["Cu", "4c", 0, 0.2363, 0.25], ["Al", "8g", 0.1922, 0.8094, 0.25], ["Al", "8g", 0.1992, 0.4534, 0.25]], "relaxed_in": "r²SCAN", "starting_structure": "a calculated one from the Alexandria database"}, "values": {"unscreened_plasma_energy_of_free_electrons_eV": 2.7, "least_unscreened_plasma_energy_over_polarisations_eV": 2.59, "polarisation_of_plasmon_and_onset": "none, as they are those of the mean ε", "lowest_plasmon_eV": 16.08, "interband_onset_eV": null, "reflectance_percent": {"450 nm": 49, "550 nm": 53, "633 nm": 50, "650 nm": 50}, "permittivity_at_633_nm": {"ε1": 7.0, "ε2": 22}, "interband_ε2": {"0.5 eV": 64, "0.75 eV": 41, "1 eV": 30, "1.25 eV": 26, "1.5 eV": 25, "2 eV": 22, "3 eV": 17, "5 eV": 13}, "colour_CIELAB": {"L*": 77, "a*": -2, "b*": 3, "C*": 4}, "sunlight_absorbed_by_an_opaque_piece_percent": 46, "daylight_through_a_10_nm_film_percent": 21, "width_of_hyperbolic_range_eV": 0.0, "absorption_of_a_small_sphere_in_water_um2_per_um3": {"400 to 700 nm": 12, "700 to 1350 nm": 5.1}, "mean_interband_ε2_from_800_to_2500_nm": 35}, "ground_state": {"method": "r²SCAN", "program": "dft", "energy_above_hull_meV_per_atom": 57, "magnetic_order": "none"}, "notes_on_the_results": {"notes": ["The free electrons' plasma energy is 2.70 eV (2.6 along a, 2.7 along b and 2.8 along c). The mean ε₁ first rises through zero at 0.70 eV, but with an ε₂ of 44 that is too damped to count as a plasmon. The lowest zero that is sharp, or has little loss, is the plasmon at 16.08 eV.", "The mean ε₂ of the transitions between bands is already over 1 at 0.3 eV, the lowest energy that is looked at, so no onset is given. A clear window, in which it stays under 1 just above the plasmon, is looked for only where the plasmon lies under 5 eV.", "At 633 nm, by axis, ε is 6.8 + 21i along a, 7.2 + 29i along b and 6.8 + 15i along c. Depending on the polarisation, it reflects 50% along a, 56% along b and 44% along c, a contrast of 12 points.", "The absorption of a small sphere of it in water has no strong, clear peak between 0.5 and 5 eV, but rises to 39 μm² per μm³ by 5 eV. The sphere's plasmon needs ε₁ near −3.5 and a small ε₂.", "From 3.63 eV to 4.39 eV, ε₁ is negative for one polarisation and positive for another, and that is the widest of several such stretches. But to count as hyperbolic it has to be larger in size than ε₂ in both, and no such range is 0.05 eV wide. Within that stretch it comes nearest at 3.88 eV, where ε is 2.2 + 13i along a, −0.98 + 13i along b and −2.6 + 16i along c."]}, "run_times": {"this_property": ["r²SCAN single point with independent-particle optics (14 atoms, 280 k-points, 140-point k-mesh for the optics, 147 bands, k·p interpolation between the k-points): 1.7 min on 4 vCPUs (AMD EPYC)."]}}